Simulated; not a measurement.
{"formula": "Pd2CrSe6", "space_group": "C2/m", "property": "magnetic ground state among collinear orders", "method": {"name": "r²SCAN+rVV10", "program": "dft", "known_error": "On metals of V to Ni other than oxides and halides in our tests, it told rightly whether a magnet has a net moment or is an antiferromagnet in 82 of 96, made strong magnets' net moments 14% too large on average, and gave moments to 13 of 22 that have no magnetic order. Its competing phases and elements may have used any of our builds. Put on one zero, their energies agreed within 0.13 meV per atom in nine of ten, but about one magnetic run in fifty ended in another state."}, "notes": ["The moments are spins alone, and a site's is that within a sphere whose radius is about 0.4 of its atom's shortest bond.", "A label such as Se2 counts that element's sites, in the structure's order.", "The polarisation is averaged over about 0.1 eV.", "Moments that are too large can reverse the polarisation's sign, as they do in iron.", "In our tests, without rVV10, r²SCAN made most magnetic metals' net moments too large, a few by over half. A weak moment can be several times too large, and even a large one may not be real.", "Without a U, r²SCAN+rVV10 can turn an insulating sulfide or selenide with moments into a metal, as r²SCAN did GaV₄S₈ in our tests, though most such metals had no gap in HSE06 either."], "caution": "Some of these results are doubtful; see the notes after them.", "values": {"magnetic_order": "ferromagnetic", "kind_of_order_is_decided_in_this_method": false, "net_moment_μB_per_formula_unit": 2.77, "magnetisation_T": 0.17, "site_moments_μB": {"Cr": 2.8, "Se2": -0.06, "Se3": -0.09}, "spin_polarisation_at_fermi_level_percent": 29, "list_of_orders": [{"order": "parallel spins", "energy_meV_per_magnetic_atom": 0}, {"order": "spins opposed in none of the Cr–Cr pairs at 3.76 Å, none at 5.81 Å and all at 9.55 Å", "energy_meV_per_magnetic_atom": 2.7}, {"order": "spins opposed in none of the Cr–Cr pairs at 3.76 Å, all at 5.81 Å and none at 9.55 Å", "energy_meV_per_magnetic_atom": 8.3}, {"order": "spins opposed in none of the Cr–Cr pairs at 3.76 Å, all at 5.81 Å and half at 9.55 Å", "energy_meV_per_magnetic_atom": 11.9}, {"order": "spins opposed in all of the Cr–Cr pairs at 3.76 Å, half at 5.81 Å and half at 9.55 Å", "energy_meV_per_magnetic_atom": 55}]}, "structure": {"cell": {"a": 10.995, "b": 3.759, "c": 11.061, "beta": 122.23}, "sites": [["Pd", "4i", 0.3348, 0, 0.6694], ["Cr", "2a", 0, 0, 0], ["Se", "4i", 0.0996, 0, 0.4354], ["Se", "4i", 0.2395, 0, 0.2318], ["Se", "4i", 0.4278, 0, 0.0998]], "relaxed_in": "r²SCAN+rVV10", "starting_structure": "a calculated one from the Alexandria database"}, "ground_state": {"method": "r²SCAN+rVV10", "program": "dft", "energy_above_hull_meV_per_atom": 44}, "notes_on_the_results": {"notes": ["By their coarse meshes of k-points, the list's energies can be several meV off.", "In a separate calculation of its elastic constants at 0 K, a strain lowered the structure's energy, so it came out mechanically unstable. These values are for it undistorted.", "The magnetic order is undecided, since the lowest states are too close to rank with confidence. One of them has opposed spins and no net moment, and the values are for another.", "This is the lowest state found from seven collinear starts. The list's distances and energies, per Cr, are from rougher runs with fewer k-points, on the structure relaxed from parallel spins. With the two compared states relaxed and with the full k-points, the best other state lies 1.6 meV per Cr higher. The list leaves out further states, from +14.4 up."]}}